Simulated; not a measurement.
{"formula": "Au2InAl", "space_group": "P2_1/m", "property": "Mössbauer parameters", "of": {"nucleus": "197Au"}, "method": {"name": "r²SCAN", "program": "dft", "known_error": "Those of linear gold(I) were 11 to 38% too small, and those of square-planar gold(III) up to 1.9 mm/s off, most of all where the measured one is near zero."}, "notes": ["Spin–orbit coupling is left out, which can move the gradients at and beside Au and In. In our tests it moved some heavy elements' by next to nothing, and Bi's in Bi₂Se₃ by over half.", "The line was fitted to shifts from −1.47 to +2.45 mm/s, so one outside that range may be further off."], "structure": {"cell": {"a": 5.54, "b": 4.115, "c": 6.999, "beta": 107.72}, "sites": [["Au", "2e", 0.1838, 0.25, 0.2623], ["Au", "2e", 0.1975, 0.25, 0.8322], ["In", "2e", 0.7158, 0.25, 0.4315], ["Al", "2e", 0.682, 0.25, 0.922]], "relaxed_in": "r²SCAN", "starting_structure": "a calculated one from the Alexandria database"}, "values": {"sites": {"Au1": {"isomer_shift_mm_per_s": null, "quadrupole_splitting_mm_per_s": 1.13, "Vzz_1e21_V_per_m2": 10.6, "asymmetry": 0.1, "Vzz_axis": "along c"}, "Au2": {"isomer_shift_mm_per_s": null, "quadrupole_splitting_mm_per_s": 1.12, "Vzz_1e21_V_per_m2": 10.5, "asymmetry": 0.18, "Vzz_axis": "along c"}}}, "ground_state": {"method": "r²SCAN", "program": "dft", "energy_above_hull_meV_per_atom": 33, "magnetic_order": "none"}, "notes_on_the_results": {"notes": ["The parameters are for atoms at rest. Velocities are for the γ ray of 77.3 keV. The splitting has the sign of eQVzz, for the ground level's tabulated quadrupole moment Q of +547 mb (Stone, IAEA, INDC(NDS)-0833, 2021). A site's number counts its element's sites in the structure's order.", "At Au1 the isomer shift comes out as +3.82 mm/s.", "At Au2 the isomer shift comes out as +4.43 mm/s.", "By Löwdin's projections in the DFT code, Au1's d orbitals hold 9.62 electrons, and dxy + dx²−y² − (dxz + dyz)/2 − dz² is −0.02, with z along the axis of Vzz; Au2's d orbitals hold 9.60 electrons, and dxy + dx²−y² − (dxz + dyz)/2 − dz² is −0.02, with z along the axis of Vzz. These counts move charge from anions to cations, so they compare only between sites with like neighbours, and to about 0.03 electron. A positive imbalance makes Vzz more positive, but uneven p orbitals, which aren't counted, often outweigh it.", "The isomer shift is against a source in Pt, from the density at the nucleus by a straight line that is fitted to the measured shifts of 12 sites. It misses those by nearly a fifth of their range, so the shift isn't given as a value."]}, "run_times": {"this_property": ["r²SCAN single point with electric field gradients (8 atoms, 2,600 k-points): 74 s on 16 vCPUs (Intel Xeon).", "r²SCAN single point with electric field gradients on a coarser k-mesh as a check (8 atoms, 1,188 k-points): 34 s on 4 vCPUs (Intel Xeon).", "r²SCAN single point (8 atoms, 560 k-points): 11 s on 16 vCPUs (AMD EPYC).", "Together these used 25 vCPU-minutes."]}}